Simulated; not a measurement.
{"formula": "YCoTeO6", "space_group": "P-31c", "property": "lattice thermal conductivity", "of": {"temperature_K": 600}, "method": {"name": "the phonons' Boltzmann equation with three-phonon, four-phonon and isotope scattering, and wave-like tunnelling between branches, on forces from r²SCAN+U", "program": "The DFT code, phono3py 4.13 and FourPhonon 1.3, with our own scripts for the force constants", "known_error": "In our test of r²SCAN near 300 K on 44 crystals that are bonded in three dimensions, it lay typically 13% above single crystals' measured values and 50% above polycrystals', and one in ten was off by a factor of 2."}, "notes": ["The crystal is taken as perfectly ordered, and any mixing of its elements on one kind of site, as in a solid solution, would usually lower the conductivity, and greatly if their masses differ widely.", "The conductivity is a mean over directions, for the perfect lattice as it is at 0 K, whether or not that survives to this temperature.", "The force constants were fitted to the forces in 78 randomly displaced supercells, with Born charges found by perturbation theory with r²SCAN+U.", "The strongest bonds set the cubic forces' share, which says little of a loosely held atom.", "The carriers' medians are weighted by the heat that each mode carries, and that of the free path needn't be the product of the other two. These medians follow whichever modes still carry the heat, so more scattering can raise them.", "Branches are counted from the lowest at each wavevector.", "The phonons' mesh has 405 wavevectors, and a listed mode's share of the heat is that of all its equivalent wavevectors together. The modes nearest Γ also stand for the longer waves that the mesh misses, so their shares, and those of the lowest frequencies, depend on the mesh.", "Tunnelling between branches is in the conductivity, and is left out of the shares of the heat and of the medians.", "Wavevectors q are in the reciprocal axes of the conventional cell.", "The values leave out spin–orbit coupling.", "The remaining notes are on the crystal's structure and ground state.", "In a compound of low-spin Fe, Co or Ni without moments, the gap in r²SCAN+U can be too wide as well as too narrow."], "structure": {"cell": {"a": 5.005, "c": 9.824}, "sites": [["Y", "2b", 0, 0, 0], ["Co", "2c", "1/3", "2/3", 0.25], ["Te", "2d", "2/3", "1/3", 0.25], ["O", "12i", 0.0021, 0.3646, 0.1418]], "relaxed_in": "r²SCAN+U (U = 2.3 eV on Co)", "starting_structure": "a guess, made by putting other elements into another crystal's structure, and relaxing or resizing it with learned potentials"}, "values": {"conductivity_W_per_m_K": 6.8, "conductivity_by_axis_W_per_m_K": {"a": 7.7, "b": 7.7, "c": 5.2}, "isotopically_pure_conductivity_W_per_m_K": 6.9, "conductivity_in_100_nm_grains_W_per_m_K": 5.0, "conductivity_by_axis_within_one_100_nm_grain_W_per_m_K": {"a": 5.6, "b": 5.6, "c": 3.8}, "frequency_below_which_heat_is_carried_in_100_nm_grains_cm-1": {"50%": 99, "90%": 262}, "percent_of_heat_by_the_lowest_three_branches_in_100_nm_grains": 53, "lattice_thermal_diffusivity_mm2_per_s": 2.2, "isochoric_heat_capacity_MJ_per_m3_K": 3.18, "heat_carriers": {"median_free_path_nm": 22, "median_speed_km_per_s": 3.4, "median_lifetime_ps": 6.0, "percent_of_heat_capacity_that_carries_half_the_heat": 1.0}, "frequency_below_which_heat_is_carried_cm-1": {"50%": 81, "90%": 218}, "percent_of_heat_by_frequency_cm-1": {"0 to 50": 17, "50 to 100": 44, "100 to 150": 22, "150 to 200": 5, "200 to 250": 4, "250 to 300": 2, "300 to 350": 2, "over 350": 4}, "percent_of_heat_by_branch": {"1": 19, "2": 18, "3": 27, "4": 8, "5": 8, "6": 3, "7 to 54": 18}, "modes_that_carry_the_most_heat": [{"branch": 3, "at": "q = (1/9, 0, 0)", "equivalent_wavevectors": 6, "frequency_cm-1": 63, "speed_km_per_s": 7.2, "lifetime_ps": 24, "percent_of_heat": 10.7}, {"branch": 3, "at": "q = (1/9, 0, 1/5)", "equivalent_wavevectors": 12, "frequency_cm-1": 75, "speed_km_per_s": 6.7, "lifetime_ps": 8.8, "percent_of_heat": 5.4}, {"branch": 1, "at": "q = (1/9, 0, 1/5)", "equivalent_wavevectors": 12, "frequency_cm-1": 38, "speed_km_per_s": 3.5, "lifetime_ps": 31, "percent_of_heat": 5.3}, {"branch": 3, "at": "q = (0, 0, 1/5)", "equivalent_wavevectors": 2, "frequency_cm-1": 41, "speed_km_per_s": 5.9, "lifetime_ps": 42, "percent_of_heat": 3.5}, {"branch": 2, "at": "q = (1/9, 0, 1/5)", "equivalent_wavevectors": 12, "frequency_cm-1": 41, "speed_km_per_s": 4.0, "lifetime_ps": 13, "percent_of_heat": 3.0}, {"branch": 2, "at": "q = (1/9, 0, 0)", "equivalent_wavevectors": 6, "frequency_cm-1": 38, "speed_km_per_s": 4.3, "lifetime_ps": 14, "percent_of_heat": 2.2}, {"branch": 1, "at": "q = (1/9, 0, 0)", "equivalent_wavevectors": 6, "frequency_cm-1": 29, "speed_km_per_s": 3.2, "lifetime_ps": 24, "percent_of_heat": 2.1}, {"branch": 5, "at": "q = (1/9, 0, 2/5)", "equivalent_wavevectors": 12, "frequency_cm-1": 99, "speed_km_per_s": 5.4, "lifetime_ps": 5.8, "percent_of_heat": 1.9}], "heat_capacity_weighted_anharmonic_linewidth_percent_of_frequency": 1.6, "cubic_forces_at_classical_thermal_displacements_percent_of_harmonic": 18, "four_phonon_percent_of_heat_carrying_phonons_scattering": 5, "tunnelling_percent_of_conductivity": 6}, "ground_state": {"method": "r²SCAN+U", "program": "dft", "energy_above_hull_meV_per_atom": 0, "magnetic_order": "none"}, "notes_on_the_results": {"notes": ["The conductivity would be 5% higher without four-phonon scattering, and 1% higher in the relaxation-time approximation.", "Our own correction for the longest sound waves, which phono3py's mesh samples poorly, gives 13% of the conductivity.", "The grains' walls are taken to scatter every phonon. The conductivity in grains includes 0.42 W/(m K) of tunnelling, which was calculated again with the walls' scattering added to the modes' widths. The values by axis within one grain include tunnelling.", "Tunnelling isn't calculated again for the mean values without four-phonon scattering and with one isotope of each element, but is held at 0.42 W/(m K).", "By the fitted force constants, the lowest optical mode at Γ is 102 cm⁻¹, moving the atoms mostly perpendicular to c, with 47% of its kinetic energy on Te, 32% on O and 21% on Co; and the lowest mode of the waves that double the cell, at A, is 63 cm⁻¹, moving the atoms mostly perpendicular to c, with 36% of its kinetic energy on Te, 26% on O, 21% on Y and 16% on Co. A mode can be low because its atoms are heavy, so these shares needn't show which atom is held most loosely.", "A separate calculation of its harmonic spectrum, by frozen waves, found no imaginary mode at its own wavevectors."]}, "run_times": {"this_property": ["Drawing of randomly displaced supercells: 2 s on 4 vCPUs (AMD EPYC).", "r²SCAN+U single point, 76 runs: from 7 s (54 atoms, 2×2×2 k-mesh) to 35 s (90 atoms, 6 k-points) on 16 vCPUs, summing to 18 min.", "r²SCAN+U single point, 6 runs (54 atoms, 6 k-points): 19 to 22 s each on 4 vCPUs (AMD EPYC), summing to 2.1 min.", "r²SCAN+U DFPT permittivity and Born charges with their ground state (18 atoms, 48 k-points, further k-points of its own for the field's response): 17 s on 16 vCPUs (AMD EPYC).", "phono3py and FourPhonon, phonon Boltzmann transport with three-phonon scattering and randomly sampled four-phonon processes, after a fit of force constants to given forces (18 atoms, 405 three-phonon q-points): 3.5 min on 16 vCPUs (AMD EPYC).", "Together these used 6.0 vCPU-hours."]}}